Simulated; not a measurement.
{"formula": "Rb4LiMn3Br12", "space_group": "Im-3m", "property": "orbital make-up of the electronic states", "method": {"name": "r²SCAN+U+rVV10 (U = 1.7 eV on Mn), with Löwdin's projections of the states", "program": "our DFT code", "known_error": "In our tests on eleven compounds of Cr to Ni, VASP's U, which acts on other orbitals than our DFT code's, gave the d states 1 to 9 points more of the valence edge, in one made the lowest empty state another band's, and moved the d states' centre up by up to 0.4 eV and the anion's p down by up to 0.6 in the five where those were compared, while another choice of orbitals often changes a share by 10 to 60% of itself."}, "notes": ["Our DFT code projects the states on free atoms' orbitals, made orthogonal by Löwdin's method, and our own script averages over energy, so counts and shares are approximate.", "A shell's centre is the mean energy of the middle 80% of its filled states, over all its element's atoms, and its marks are the means around their 10% and 90% points. Its count includes its share of the bonds, so a formally empty shell has one too.", "Energies are from the Fermi level, and states are counted down to −12 eV, or −17 for Rb 4p and Br 4p. A shell may have gaps between its marks, so its centre is a mean and needn't be a level. Weight in a distant band can pull a mark far out, and the centre too.", "The U lowers the filled states of the shell that it acts on and raises the empty ones, so these figures depend on its size.", "Densities of states are of both spins, and are converged to about 5%, except beside narrow peaks and in dips. Those at the Fermi level are averaged over about 0.1 eV, so beside a steep edge they take in its tail.", "The empty d shell of Rb isn't projected on, though those of Ca, Sr and Ba are. So the other atoms' figures take in part of that weight, and can read up to about a fifth higher than they would beside one of those three.", "The rest of the states lies in shells that aren't named, such as most elements' outer s, or in no orbital, as between the atoms. Most metals' empty p shells aren't projected on, so their neighbours' counts and shares take in part of that weight.", "These states are calculated without spin–orbit coupling, which would split Br 4p and Rb 4p.", "The remaining notes are on the crystal's structure and ground state.", "r²SCAN+U+rVV10 can choose the wrong magnetic order, or give one to a crystal that really has none."], "caution": "The crystal's structure or ground state is in some doubt; see the notes after the results.", "structure": {"cell": {"a": 10.57}, "sites": [["Rb", "8c", 0.25, 0.25, 0.25], ["Li", "2a", 0, 0, 0], ["Mn", "6b", 0, 0.5, 0.5], ["Br", "12d", 0.25, 0, 0.5], ["Br", "12e", 0.2562, 0, 0]], "relaxed_in": "r²SCAN+U+rVV10 (U = 1.7 eV on Mn)", "starting_structure": "a calculated one from the Alexandria database"}, "values": {"filled_shells": {"Rb 4p": {"electrons_per_atom": 6.0, "centre_eV": -9.83, "lower_mark_eV": -9.9, "upper_mark_eV": -9.8}, "Mn 3d": {"electrons_per_atom": 5.2, "centre_eV": -3.87, "lower_mark_eV": -4.7, "upper_mark_eV": -1.8}, "Br 4p": {"electrons_per_atom": 5.6, "centre_eV": -1.98, "lower_mark_eV": -4.0, "upper_mark_eV": -0.8}}, "states_at_the_fermi_level_per_eV_per_atom": 0.22, "mean_states_per_eV_per_atom_in_ranges_from_the_fermi_level": {"−1.5 to 0 eV": 0.94, "−0.3 to 0 eV": 0.21, "0 to 0.3 eV": 0.16, "0 to 1.5 eV": 0.033}, "shares_at_the_fermi_level_percent": {"Br 4p": 75, "Mn 3d": 23, "the rest": 2}, "states_at_the_fermi_level_per_eV_per_atom_of_its_element": {"Mn 3d": 0.34, "Br 4p": 0.27}}, "ground_state": {"method": "r²SCAN+U+rVV10", "program": "our DFT code", "energy_above_hull_meV_per_atom": 22, "magnetic_order": "ferromagnetic"}, "notes_on_the_results": {"notes": ["Within 1.5 eV of the Fermi level the density of states, per eV and atom and averaged over about 0.1 eV, is highest (1.86) at −1.05 eV. It stays above half of that from −2.38 to −0.78 eV, which reaches beyond those 1.5 eV. Within 1.5 eV of the Fermi level it is lowest (0.000) at the upper end of that range.", "The remaining notes are on the crystal's structure and ground state.", "The electrons with a U may settle in several states, and this is the lowest that a search found in this cell.", "The ground state's Fermi level lies about 0.3 eV below a gap of about 2.9 eV, with 1 hole between them for every 20 atoms. A functional without exact exchange, or a high symmetry, can spread out a carrier that the real crystal traps.", "The crystal comes out as a metal with its U, which suits insulators: a U favours moments, and an order of charges or orbitals that would open a gap can be missed."]}, "run_times": {"this_property": ["Our DFT code, r²SCAN+U+rVV10 single point with density of states (20 atoms, 5×5×5 k-mesh, 9×9×9 k-mesh for the density of states, spin-polarised): 84 s on 16 vCPUs (Intel Xeon)."]}}